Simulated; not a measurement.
{"property": "core-level binding energies and their shifts (XPS)", "surface": "bare Mo(110)", "species": "What this step leaves on the surface.", "step": "Further dissociation, on bare Mo(110): first ZnEt₂ dissociates at its bond to Et; and in this step the fragment gives Et to the face", "equation": "ZnEt* → Zn* + Et*", "notation": "A star marks what is bound to the surface. Et is ethyl.", "molecules": ["ZnEt₂, diethylzinc (DEZ)"], "structure_from": "r²SCAN+rVV10 in our DFT code relaxed it, after a search with a learned potential. In that functional the step's energy is -0.63 eV, where a negative one is downhill. That doesn't show that the step occurs, and the product may have lower forms.", "series": ["Core levels after a step on several surfaces: first ZnEt₂ dissociates at its bond to Et; and in this step the fragment gives Et to the face, changing the surface", "Core levels after a step on bare Mo(110): ZnEt₂ loses one Et after another, the first as it arrives from the gas, changing the number of ligands already lost"], "slab": "The slab was cut from the bulk crystal, with 4 atomic layers. The lowest 2 are held at the bulk's places. Here its cell has 64 Mo, Zn, 4 C and 10 H in all, on 1.12 nm², which makes 0.89 of the added species per nm².", "definition": "A binding energy is the energy that takes one electron out of that atom's core shell, with the other electrons relaxed and the nuclei held, as in the main line of an X-ray photoelectron spectrum (XPS). It counts from the Fermi level. For a shift from a gas, the clean face's work function is added. A shift is this line less the other, so that a positive one is a higher binding energy. Its initial-state part is the change in the depth of the shell's Kohn–Sham level without a hole, and its final-state part is the rest, which is negative where the hole is better screened. Satellites, multiplets and vibrations are left out.", "method": "Plane-wave PAW DFT in VASP 6.6.1, in r²SCAN, RPBE and PBEsol, all on that one structure, with a cutoff of 450 eV, real-space projectors, Gaussian smearing of 0.15 eV, a Γ-centred 3×3 mesh, and the Coulomb kernel cut off across the vacuum. The PAW files are Mo_sv, Zn, C and H. Each energy is the difference of two self-consistent total energies, with and without the hole (ΔSCF). The hole is spherical and has no spin, and the rest of the core is frozen. The runs have no spin. The electron goes to the Fermi level. Our own classical correction, for a charge and its mirror image with the calculated dipole, takes out the repulsion of the hole's periodic images. Charges are Bader's, from critic2, and count the hole's own. They're only a rough guide to a shift, since a hole makes its atom's basin swell, and the border between two atoms of one element moves easily. So a species' gain of Bader electrons overstates what the hole draws from the slab, most of all where its atom is bonded to the surface. A bond here is a distance within about 0.4 Å of the sum of two covalent radii.", "scale": "The calculation gives only differences, so each functional is made to match one measured line of each element, which no shift depends on: Zn 2p3/2 at 1021.8 eV from the Fermi level in zinc (as given by the X-Ray Data Booklet); C 1s at 290.84 eV in CH4 gas (as given by Wang and Chong, 2025); Mo 3d5/2 at 227.9 eV from the Fermi level in molybdenum (as given by the X-Ray Data Booklet).", "known_errors": "Our lab check was on faces of metals, clean and with atoms or small molecules. r²SCAN missed 19 measured shifts of the substrate's own top atoms by 0.07 eV on average, or 20% of their mean size (RPBE by 0.06 eV and PBEsol by 0.06 eV), and by 0.1 at most, and had the right sign in 15 of the 15 of 0.2 eV or more. It missed 34 binding energies by 0.20 eV on average, or 0.05% (RPBE by 0.26 eV and PBEsol by 0.27 eV), and by 0.7 at most. In a change of those from one species or surface to another it missed by 0.29 eV, or 23% of the changes' mean size. That met our own marks. It had no case like this one, with such a species on this sort of substrate, so these values' errors may be larger. The scale of Zn is set in a metallic crystal, and carries over to other materials less well. On such scales r²SCAN's binding energies of gases were off from measurements by -0.1 to +0.1 eV for Sn, -1.2 to -0.3 eV for Ti, -1.1 to -0.3 eV for Cr, +0.3 to +0.4 eV for Fe and +0.2 to +0.9 eV for Co (at most 0.3%), and no other element was tested. A distance between such a line and another element's has that error too, and shifts between like compounds should be surer. On the molecules by which we chose the PAW files, r²SCAN's shifts differed on average from those of all-electron PySCF, whose whole core relaxes, by 0.14 eV for Zn (6%; 3 molecules; 0.29 eV in the final-state part alone), 0.05 eV for C (1%; 10 molecules; 0.03 eV in the final-state part alone) and 0.17 eV for Mo (3%; 4 molecules; 0.04 eV in the final-state part alone). In tests on Al, Cu or Ru, a line moved by 0.02 eV on average and 0.07 at most with the holes twice as far apart, at the same coverage (6 holes, in PBEsol); by 0.01 eV on average and 0.02 at most with a finer k-mesh (6 holes, in PBEsol); by 0.04 eV on average and 0.14 at most with a cutoff of 600 eV and exact projectors (6 holes, in r²SCAN). At the top of a tall species the holes' distance moved one by 0.11 eV. No thicker slab of a metal was tested. No shift of a surface species from a free molecule was checked against measurements, and such a one also has the error of the face's vacuum level. The lines are for this coverage, and include the field of the species in the other cells. In three PBEsol tests outside metals, a quarter of the coverage moved a line by 0.14 to 0.37 eV, or 14 to 27% of the species' change to the vacuum level. A line also depends on its structure: bonds 0.02 Å shorter moved one molecule's Hf 4f by 0.22 eV.", "substrate": {"about": "Its own lines are of a hole in a supercell of 64 atoms of the bulk crystal, at the slab's calculated lattice. The scales' crystals have lattices of their own, so even a pure metal's line can differ a little from the one that sets its scale.", "binding_energy_eV": {"Mo 3d5/2": {"r²SCAN": 227.9, "RPBE": 227.9, "PBEsol": 227.9}}, "clean_face's_work_function_eV": {"r²SCAN": 4.63, "RPBE": 4.45, "PBEsol": 4.74}, "work_function_with_the_species_in_r²SCAN_eV": 3.57}, "lines": [{"line": "Zn 2p3/2", "atom": "Zn1", "which_is": "Zn, bonded to 4 Mo of the surface", "atoms_like_it_with_itself": 1, "bond_lengths_ang": {"surface Mo": [2.57, 2.57, 2.93, 2.97]}, "height_over_the_clean_face's_outermost_heavy_atom_ang": 2.0, "binding_energy_eV": {"r²SCAN": 1021.06, "RPBE": 1021.14, "PBEsol": 1021.15}, "shifts": [{"from": "free ZnEt2's Zn bonded to 2 C", "eV": {"r²SCAN": -2.72, "RPBE": -2.7, "PBEsol": -2.48}, "initial-state_part_in_r²SCAN_eV": 0.72, "final-state_part_in_r²SCAN_eV": -3.44}], "in_r²SCAN": {"bader_charge_without_and_with_the_hole_e": [-0.18, -0.13], "species'_gain_of_bader_electrons_with_the_hole": 0.93, "correction_for_the_hole's_images_already_included_eV": 0.0}}, {"line": "C 1s", "atom": "C2", "which_is": "C in C2H5, bonded to 2 H and C, and to 3 Mo of the surface", "atoms_like_it_with_itself": 2, "bond_lengths_ang": {"H": [1.12, 1.12], "C": [1.52], "surface Mo": [2.26, 2.47, 2.48]}, "height_over_the_clean_face's_outermost_heavy_atom_ang": 1.8, "binding_energy_eV": {"r²SCAN": 284.62, "RPBE": 284.66, "PBEsol": 284.74}, "shifts": [{"from": "free ZnEt2's C bonded to 2 H, C and Zn", "eV": {"r²SCAN": -0.21, "RPBE": -0.33, "PBEsol": -0.13}, "initial-state_part_in_r²SCAN_eV": 2.69, "final-state_part_in_r²SCAN_eV": -2.9}], "in_r²SCAN": {"bader_charge_without_and_with_the_hole_e": [-0.48, -1.23], "species'_gain_of_bader_electrons_with_the_hole": 0.66, "range_of_the_like_atoms'_initial-state_shifts_from_this_one_eV": [0.0, 0.12], "correction_for_the_hole's_images_already_included_eV": 0.0}}, {"line": "C 1s", "atom": "C3", "which_is": "C in C2H5, bonded to 3 H and C, and to Mo of the surface", "atoms_like_it_with_itself": 2, "bond_lengths_ang": {"H": [1.09, 1.09, 1.15], "C": [1.52], "surface Mo": [2.52]}, "height_over_the_clean_face's_outermost_heavy_atom_ang": 2.6, "binding_energy_eV": {"r²SCAN": 285.13, "RPBE": 285.12, "PBEsol": 285.1}, "shifts": [{"from": "free ZnEt2's C bonded to 3 H and C", "eV": {"r²SCAN": -0.6, "RPBE": -0.77, "PBEsol": -0.56}, "initial-state_part_in_r²SCAN_eV": 2.28, "final-state_part_in_r²SCAN_eV": -2.88}], "in_r²SCAN": {"bader_charge_without_and_with_the_hole_e": [-0.04, -1.12], "species'_gain_of_bader_electrons_with_the_hole": 0.62, "range_of_the_like_atoms'_initial-state_shifts_from_this_one_eV": [0.0, 0.13], "correction_for_the_hole's_images_already_included_eV": -0.01}}, {"line": "Mo 3d5/2", "atom": "Mo4", "which_is": "surface Mo bonded to H and 10 Mo, and to 2 C of the species", "atoms_like_it_with_itself": 2, "bond_lengths_ang": {"H": [2.05], "Mo": "2.70 to 3.17", "species C": [2.26, 2.52]}, "height_over_the_clean_face's_outermost_heavy_atom_ang": 0.1, "binding_energy_eV": {"r²SCAN": 227.87, "RPBE": 227.86, "PBEsol": 227.86}, "shifts": [{"from": "the substrate's own line", "eV": {"r²SCAN": -0.03, "RPBE": -0.04, "PBEsol": -0.03}, "initial-state_part_in_r²SCAN_eV": 0.04, "final-state_part_in_r²SCAN_eV": -0.07}], "in_r²SCAN": {"bader_charge_without_and_with_the_hole_e": [0.25, -0.2], "range_of_the_like_atoms'_initial-state_shifts_from_this_one_eV": [0.0, 0.08], "correction_for_the_hole's_images_already_included_eV": 0.0}}, {"line": "Mo 3d5/2", "atom": "Mo5", "which_is": "surface Mo bonded to H and 10 Mo, and to C of the species", "atoms_like_it_with_itself": 1, "bond_lengths_ang": {"H": [2.09], "Mo": "2.65 to 3.17", "species C": [2.45]}, "height_over_the_clean_face's_outermost_heavy_atom_ang": 0.0, "binding_energy_eV": {"r²SCAN": 227.76, "RPBE": 227.75, "PBEsol": 227.75}, "shifts": [{"from": "the substrate's own line", "eV": {"r²SCAN": -0.14, "RPBE": -0.15, "PBEsol": -0.14}, "initial-state_part_in_r²SCAN_eV": 0.01, "final-state_part_in_r²SCAN_eV": -0.15}], "in_r²SCAN": {"bader_charge_without_and_with_the_hole_e": [0.12, -0.32], "correction_for_the_hole's_images_already_included_eV": 0.0}}, {"line": "Mo 3d5/2", "atom": "Mo6", "which_is": "surface Mo bonded to 10 Mo, and to C of the species", "atoms_like_it_with_itself": 3, "bond_lengths_ang": {"Mo": "2.65 to 3.17", "species C": [2.47]}, "height_over_the_clean_face's_outermost_heavy_atom_ang": 0.0, "binding_energy_eV": {"r²SCAN": 227.74, "RPBE": 227.73, "PBEsol": 227.73}, "shifts": [{"from": "the substrate's own line", "eV": {"r²SCAN": -0.16, "RPBE": -0.17, "PBEsol": -0.16}, "initial-state_part_in_r²SCAN_eV": -0.01, "final-state_part_in_r²SCAN_eV": -0.15}], "in_r²SCAN": {"bader_charge_without_and_with_the_hole_e": [0.11, -0.32], "range_of_the_like_atoms'_initial-state_shifts_from_this_one_eV": [-0.07, 0.02], "correction_for_the_hole's_images_already_included_eV": 0.0}}, {"line": "Mo 3d5/2", "atom": "Mo7", "which_is": "surface Mo bonded to 10 Mo, and to Zn of the species", "atoms_like_it_with_itself": 4, "bond_lengths_ang": {"Mo": "2.64 to 3.26", "species Zn": [2.57]}, "height_over_the_clean_face's_outermost_heavy_atom_ang": 0.0, "binding_energy_eV": {"r²SCAN": 227.58, "RPBE": 227.58, "PBEsol": 227.59}, "shifts": [{"from": "the substrate's own line", "eV": {"r²SCAN": -0.31, "RPBE": -0.32, "PBEsol": -0.31}, "initial-state_part_in_r²SCAN_eV": -0.22, "final-state_part_in_r²SCAN_eV": -0.09}], "in_r²SCAN": {"bader_charge_without_and_with_the_hole_e": [-0.07, -0.52], "range_of_the_like_atoms'_initial-state_shifts_from_this_one_eV": [-0.01, 0.18], "correction_for_the_hole's_images_already_included_eV": 0.0}}], "agreement_of_the_functionals": {"shifts_whose_sign_they_agree_on": 6, "shifts_whose_sign_they_disagree_on": 0, "other_shifts_within_0.1_eV_of_zero_in_one_or_more": 1, "their_mean_span": "0.10 eV, or 17% of the shifts' mean size"}, "clean_face's_top_atoms'_binding_energies_in_r²SCAN_eV": ["Mo bonded to 10 Mo, 0.0 Å deep: 227.71", "Mo bonded to 14 Mo, 2.1 Å deep: 228.03"], "structure": {"about": "In Å, with z along the outward normal. The atoms with lines are numbered, and the rest of the species and the slab's nearest atoms follow.", "cell_ang": [[10.891, 0.0, 0.0], [-3.63, 10.268, 0.0], [0.0, 0.0, 20.0]], "atoms": ["Zn1 0.00 0.00 0.00", "C2 -3.90 4.70 -0.17", "C3 -2.85 3.95 0.64", "Mo4 -2.69 3.84 -1.87", "Mo5 -4.54 1.26 -1.96", "Mo6 -3.61 6.38 -1.95", "Mo7 0.96 1.31 -1.99", "H -2.23 4.63 1.24", "H -3.28 3.17 1.26", "H -2.06 3.38 0.02", "H -3.91 5.78 0.12", "H -4.92 4.34 0.12", "C -6.02 -0.86 0.61", "C -4.80 -0.42 -0.20", "H -5.82 -1.76 1.19", "H -6.38 -0.06 1.26", "H -6.99 -1.10 0.03", "H -4.59 0.66 0.05", "H -3.90 -0.96 0.19", "Mo -6.29 -1.28 -1.85", "Mo -5.41 3.85 -1.94", "Mo -3.58 -1.33 -1.96", "Mo -0.91 -1.36 -1.99", "Mo 1.85 2.56 -4.14", "Mo -4.49 5.11 -4.11", "Mo -5.41 -0.01 -4.11", "Mo 3.62 1.33 -2.01", "Mo 0.04 -0.01 -4.13", "Mo -3.59 2.57 -4.11", "Mo -2.68 7.70 -4.13", "Mo 0.05 3.86 -2.00", "Mo -1.79 5.13 -4.10", "Mo -1.76 1.25 -1.98", "Mo 1.82 -1.29 -1.96", "Mo -0.85 6.42 -1.98", "Mo -6.38 6.43 -2.00", "Mo -0.88 2.57 -4.12", "Mo 2.77 -0.02 -4.10", "Mo -6.33 2.55 -4.12", "Mo -2.70 -0.01 -4.11", "Mo -5.41 7.69 -4.13", "Mo 2.78 3.86 -1.97"]}, "run_times": ["the ground state of a slab in VASP, in PBEsol and then RPBE and then r²SCAN (79 atoms): 4,302 s on 16 vCPUs (AMD EPYC).", "a core hole of a slab in VASP, in PBEsol and then RPBE and then r²SCAN, 7 runs (79 atoms): 2,273 to 4,053 s each on 16 vCPUs (AMD EPYC, Intel Xeon)."]}